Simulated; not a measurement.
{"formula": "C5H11Cl2O3V", "space_group": "P-1", "property": "band gap", "method": {"name": "HSE06, without phonons or spin–orbit coupling, but for the values that name the coupling", "program": "dft", "known_error": ""}, "notes": ["HSE06's band edges were sought on its k-mesh, at points where the ground state's bands lie at or near their edges, and where its own levels pointed to a narrower gap. So a place that symmetry doesn't fix is usually taken from those bands, and is only rough.", "Coordinates of k are in the reciprocal axes of the conventional cell."], "caution": "The crystal's structure or ground state is in some doubt; see the notes after the results.", "structure": {"cell": {"a": 6.989, "b": 7.36, "c": 9.348, "alpha": 71.86, "beta": 81.4, "gamma": 76.87}, "sites": [["V", "2i", 0.1842, 0.0282, 0.3261], ["H", "2i", 0.0442, 0.6022, 0.1959], ["H", "2i", 0.1071, 0.571, 0.3814], ["H", "2i", 0.196, 0.9177, -0.001], ["H", "2i", 0.2455, 0.2656, 0.6002], ["H", "2i", 0.2648, 0.191, 0.7997], ["H", "2i", 0.303, 0.6849, 0.9771], ["H", "2i", 0.2996, 0.0135, 0.6996], ["H", "2i", 0.3899, 0.4522, 0.8074], ["H", "2i", 0.4573, 0.8414, 0.9867], ["H", "2i", 0.4297, 0.4064, 0.2085], ["H", "2i", 0.4703, 0.469, 0.3677], ["C", "2i", 0.1049, 0.6674, 0.2651], ["C", "2i", 0.2188, 0.1554, 0.7068], ["C", "2i", 0.3172, 0.7942, 0.0294], ["C", "2i", 0.3098, 0.7042, 0.1998], ["C", "2i", 0.4651, 0.5209, 0.2453], ["O", "2i", 0.0134, 0.1469, 0.7353], ["O", "2i", 0.3312, 0.117, 0.3835], ["O", "2i", 0.35, 0.8447, 0.2644], ["Cl", "2i", 0.1244, 0.2551, 0.1045], ["Cl", "2i", 0.1245, 0.8016, 0.5764]], "relaxed_in": "r²SCAN+rVV10", "starting_structure": "a measured one from the Crystallography Open Database"}, "values": {"band_gap_eV": 3.54, "gap_type": "direct", "valence_top_at": "near k = (0.47, 0.25, 0.15)", "conduction_bottom_at": "near k = (0.47, 0.25, 0.15)", "least_direct_gap_eV": 3.54, "band_gap_with_spin_orbit_eV": 3.54}, "ground_state": {"method": "r²SCAN+rVV10", "program": "dft", "energy_above_hull_meV_per_atom": 144, "band_gap_eV": 2.31, "magnetic_order": "none"}, "notes_on_the_results": {"notes": ["The conduction bands are as low at a point near k = (0.29, 0.25, −0.01), to within 0.01 eV.", "Spin–orbit coupling doesn't change the gap in r²SCAN on this structure, and so is taken not to change HSE06's.", "The remaining notes are on the crystal's structure and ground state.", "The crystal's relaxation moved far from the starting structure.", "Its volume ends 6% smaller and its cell's c ends 9% shorter than in the measured structure from which it began. The calculation leaves out thermal and zero-point expansion."]}, "run_times": {"this_property": ["HSE06 single point with band energies (44 atoms, 24 k-points, bands at 7 k-points): 20 s on 32 vCPUs (Intel Xeon).", "r²SCAN single point, 2 runs (44 atoms): 8 s (100 k-points) and 10 s (24 k-points) on 16 vCPUs.", "r²SCAN single point with band energies, 3 runs (44 atoms, 24 k-points): from 5 s (bands at 15 k-points) to 22 s (bands at 92 k-points) on 16 vCPUs, summing to 42 s.", "r²SCAN+SOC single point with band energies (44 atoms, 24 k-points, with a search for the band edges over many further k-points): 24 s on 16 vCPUs (Intel Xeon).", "Together these used 33 vCPU-minutes.", "Of these, the runs added for a study of the band edges with spin–orbit coupling (methods run: r²SCAN, r²SCAN+SOC) used 22 vCPU-minutes.", "A calculation may also rest on runs that weren't added for it."]}}